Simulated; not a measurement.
{"material": "amorphous Ta₇₆Al₂₄ oxide", "family": "optical oxide films and glasses", "design": {"base": "Ta", "second": "Al", "second_percent": 24, "third": null, "third_percent": 0, "fourth": null, "fourth_percent": 0}, "nominal_atomic_percent": {"Al": 7.36, "O": 69.33, "Ta": 23.31}, "method": "One cell of this glass, which learned potentials quenched from the melt and DFT then relaxed. One cell's values scatter about the glass's. Springs kept the hot anions from pairing. So fast a quench leaves more disorder than a real glass has, and the composition may really crystallise or unmix. VASP then calculated the cells in r²SCAN+rVV10 at one k-point, without spin. A cell counts as relaxed if no force is over 0.15 eV/Å. A learned potential proposes how the ions follow a strain or a field, and directions in which it slides are pinned. That can leave one cell's modulus a fifth too high. The moduli are Voigt's averages, an upper bound. Neighbours are counted within 1.32 times the cation's usual distance to its three nearest anions, and their means are over the cations. The mean bond length averages each kind of bond's median. The formation energy is from the elements' crystals and molecules, whose runs had their own cutoff and k-meshes, with no correction. The electrons' responses are plain r²SCAN's. The spectrum is of independent electrons on a finer mesh, with the empty bands raised by HSE06's shift. Tauc's line is fitted where α is 30,000 to 200,000 per cm, and no gap is given where it ends well below the cells' lowest transitions. The index is at 633 nm, from ε∞ in a finite field, with that spectrum's dispersion.", "check_against_measurements": {"summary": "Against measurements on dense films and bulk glasses of oxides and oxynitrides, this method's mean error, and its root-mean-square error in a change, were: density 1% low and 5% (45 cases); Young's modulus 18% low and 21% (29 cases); index 1% high and 3% (34 cases); dielectric constant κ 3% low and 37% (76 cases); Tauc gap 13% low and 23% (31 cases, and 1 with no value). Over amorphous materials of all sorts, they were 1% high and 2% for 50 bond lengths, and 1% high and 13% for 53 coordination numbers. No formation energy or thermal conductivity was compared.", "properties": {"density": {"bar": "met", "least_change_taken_as_resolved": "12%"}, "Young's modulus": {"bar": "missed, with an error in a change of 21% (23% among films), against a bar of 11% and 64% for predicting no change", "least_change_taken_as_resolved": "26%"}, "refractive index": {"bar": "missed, with an error in a change of 4.1% among films, against a bar of 3.5% and 19% for predicting no change", "least_change_taken_as_resolved": "7%"}, "dielectric constant κ": {"bar": "missed, with an error in a change of 37% (45% among films), against a bar of 15% and 90% for predicting no change", "least_change_taken_as_resolved": "57%"}, "Tauc gap": {"bar": "missed, with an error in a change of 23%, against a bar of 9% and 39% for predicting no change", "least_change_taken_as_resolved": "26%"}, "mean bond length": {"bar": "missed, with an error in a change of 2.7% among films, against a bar of 2% and 22% for predicting no change", "least_change_taken_as_resolved": "4%"}, "mean coordination number": {"bar": "missed, with an error in a change of 13% (15% among films), against a bar of 10% and 69% for predicting no change", "least_change_taken_as_resolved": "17%"}}}, "atoms_in_the_cell": {"Al": 8, "O": 72, "Ta": 24}, "density_g_per_cm3": 6.571, "youngs_modulus_gpa": 91.3, "mean_coordination": 5.312, "mean_bond_length_angstrom": 1.938, "formation_energy_ev_per_atom": -3.042, "bulk_modulus_gpa": 71.747, "shear_modulus_gpa": 35.445, "failures": [], "structure_from_the_learned_potential": {"cubic_cell_side_angstrom": 11.33, "positions_angstrom": {"Al": [[5.569, 3.404, 6.088], [3.792, 0.642, 5.707], [5.078, 6.155, 9.911], [1.025, 9.769, 3.885], [1.474, 1.316, 3.948], [0.054, 0.448, 10.511], [9.44, 7.098, 4.959], [4.489, 2.147, 3.521]], "O": [[8.19, 4.366, 8.809], [1.234, 1.179, 2.206], [0.387, 2.132, 10.918], [5.721, 1.743, 2.32], [8.39, 6.179, 0.112], [7.25, 9.631, 6.454], [5.673, 1.391, 9.614], [4.761, 4.837, 5.594], [11.259, 6.076, 0.081], [2.39, 1.074, 6.722], [8.237, 5.987, 5.721], [6.761, 10.146, 9.452], [2.006, 7.219, 9.822], [3.599, 10.156, 5.536], [5.87, 7.738, 10.032], [6.172, 4.743, 10.094], [11.134, 3.762, 1.903], [10.957, 8.62, 9.678], [5.934, 4.926, 1.273], [1.643, 5.066, 6.765], [0.316, 0.42, 8.8], [3.588, 10.764, 9.324], [10.708, 1.617, 6.576], [9.663, 5.765, 3.749], [9.569, 3.894, 11.096], [6.498, 5.696, 3.728], [1.257, 4.635, 9.744], [7.952, 2.09, 7.876], [8.265, 8.411, 10.068], [0.849, 2.837, 4.421], [3.931, 5.74, 8.603], [10.567, 6.887, 6.303], [4.312, 3.014, 0.253], [0.228, 9.837, 6.978], [3.86, 3.667, 2.972], [4.751, 8.474, 3.869], [7.084, 2.667, 11.199], [8.529, 0.647, 5.516], [7.888, 9.167, 1.223], [5.007, 8.731, 1.003], [5.158, 0.193, 6.826], [8.995, 8.697, 4.511], [9.968, 11.228, 0.135], [4.034, 6.346, 2.695], [0.839, 11.253, 4.833], [6.252, 10.434, 4.329], [0.879, 5.529, 4.119], [10.102, 6.423, 8.858], [1.277, 10.735, 11.237], [3.199, 1.009, 3.949], [3.108, 6.92, 5.242], [4.899, 2.084, 5.222], [7.302, 6.706, 8.002], [2.042, 4.662, 0.948], [8.735, 10.937, 2.986], [7.273, 3.456, 5.49], [3.879, 6.067, 11.293], [10.21, 8.332, 0.914], [9.476, 3.225, 4.412], [9.089, 8.669, 7.636], [8.15, 4.124, 2.276], [5.294, 9.109, 7.745], [2.582, 9.795, 2.776], [6.215, 11.02, 0.366], [2.101, 7.752, 1.413], [5.498, 3.367, 7.809], [3.776, 0.522, 0.821], [11.33, 10.095, 2.488], [0.823, 8.256, 4.643], [9.751, 4.073, 6.838], [1.364, 7.406, 7.493], [5.735, 7.502, 5.828]], "Ta": [[0.697, 0.366, 6.997], [9.692, 10.091, 1.559], [0.047, 3.886, 11.303], [11.071, 4.101, 3.689], [10.923, 8.317, 7.853], [1.322, 6.669, 5.573], [5.157, 11.047, 8.644], [8.01, 4.704, 4.128], [4.867, 6.374, 4.62], [8.983, 2.358, 6.314], [6.716, 3.077, 9.128], [9.774, 7.357, 10.743], [8.906, 5.58, 7.634], [8.071, 10.365, 4.69], [2.178, 11.169, 1.41], [7.22, 8.553, 8.216], [3.818, 8.215, 2.288], [5.516, 1.424, 0.502], [6.621, 9.181, 11.222], [5.289, 9.417, 5.744], [4.044, 4.505, 1.317], [7.616, 4.496, 0.505], [2.1, 5.755, 8.452], [1.859, 6.442, 0.139]]}}, "structure_relaxed_by_dft": {"cubic_cell_side_angstrom": 11.3, "positions_angstrom": {"Al": [[5.564, 3.39, 6.093], [3.744, 0.638, 5.714], [5.085, 6.125, 9.831], [1.088, 9.788, 3.855], [1.461, 1.37, 3.902], [0.028, 0.454, 10.446], [9.374, 7.048, 5.001], [4.48, 2.132, 3.539]], "O": [[8.156, 4.358, 8.951], [1.28, 1.26, 2.149], [0.378, 2.139, 10.821], [5.701, 1.696, 2.345], [8.358, 6.206, 0.116], [7.284, 9.632, 6.542], [5.62, 1.351, 9.616], [4.826, 4.843, 5.562], [11.235, 6.073, 0.106], [2.335, 1.001, 6.741], [8.198, 5.933, 5.754], [6.72, 10.06, 9.395], [1.935, 7.258, 9.79], [3.579, 10.124, 5.486], [5.812, 7.736, 9.996], [6.089, 4.689, 10.12], [11.11, 3.716, 1.901], [10.785, 8.64, 9.507], [5.921, 4.93, 1.285], [1.62, 5.11, 6.738], [0.24, 0.33, 8.737], [3.564, 10.665, 9.347], [10.742, 1.764, 6.595], [9.628, 5.76, 3.742], [9.558, 3.915, 11.115], [6.544, 5.79, 3.682], [1.304, 4.663, 9.739], [7.908, 2.1, 7.86], [8.225, 8.346, 9.96], [0.883, 2.89, 4.421], [3.915, 5.801, 8.529], [10.665, 6.798, 6.163], [4.29, 2.98, 0.285], [11.105, 9.845, 6.827], [3.884, 3.666, 2.995], [4.801, 8.486, 3.881], [7.067, 2.633, 11.183], [8.625, 0.65, 5.563], [7.948, 9.125, 1.205], [5.071, 8.683, 1.024], [5.122, 0.158, 6.811], [9.0, 8.658, 4.541], [9.913, 11.235, 0.126], [4.025, 6.357, 2.719], [0.799, 11.272, 4.783], [6.302, 10.46, 4.362], [0.959, 5.573, 4.001], [10.143, 6.293, 8.891], [1.258, 10.722, 11.156], [3.17, 1.018, 3.961], [3.188, 6.946, 5.315], [4.859, 2.073, 5.252], [6.962, 6.481, 8.113], [2.032, 4.671, 0.977], [8.801, 10.879, 3.027], [7.246, 3.413, 5.444], [3.859, 6.036, 11.222], [10.283, 8.365, 0.831], [9.496, 3.263, 4.454], [8.894, 7.958, 7.456], [8.118, 4.094, 2.258], [5.212, 9.043, 7.717], [2.645, 9.811, 2.792], [6.268, 10.977, 0.358], [2.141, 7.805, 1.381], [5.472, 3.36, 7.809], [3.776, 0.455, 0.807], [0.133, 10.137, 2.403], [0.924, 8.285, 4.61], [9.604, 4.125, 6.938], [1.342, 7.491, 7.447], [5.848, 7.531, 5.819]], "Ta": [[0.604, 0.356, 6.93], [9.715, 10.083, 1.548], [0.078, 3.891, 11.278], [11.07, 4.145, 3.666], [10.835, 8.225, 7.705], [1.367, 6.665, 5.498], [5.119, 10.977, 8.642], [7.981, 4.69, 4.095], [4.923, 6.402, 4.624], [8.969, 2.426, 6.311], [6.695, 3.038, 9.128], [9.789, 7.311, 10.689], [8.748, 5.651, 7.722], [8.118, 10.34, 4.763], [2.128, 11.128, 1.388], [7.074, 8.378, 8.207], [3.845, 8.229, 2.301], [5.488, 1.388, 0.522], [6.648, 9.143, 11.193], [5.293, 9.437, 5.723], [4.051, 4.493, 1.33], [7.604, 4.491, 0.466], [2.083, 5.808, 8.43], [1.886, 6.456, 0.144]]}}, "run_times": ["melt and quench on the learned potential PET-MAD-S 1.6 (with VASP's single points, to correct its pressure), 6 runs (98 to 104 atoms): 5,158 to 8,395 s each on 4 vCPUs (AMD EPYC, Intel Xeon).", "r²SCAN+rVV10 relaxation in VASP, 6 runs (98 to 104 atoms): 467 to 1,814 s each on 16 vCPUs (AMD EPYC, Intel Xeon).", "r²SCAN response to a field in VASP, 4 runs (98 to 104 atoms): 1,329 to 3,364 s each on 16 vCPUs (AMD EPYC, Intel Xeon).", "r²SCAN+rVV10 force constants in VASP, 4 runs (98 to 104 atoms): 496 to 517 s each on 16 vCPUs (AMD EPYC, Intel Xeon).", "r²SCAN+rVV10 elastic constants in VASP, 6 runs (98 to 104 atoms): 784 to 1,421 s each on 16 vCPUs (AMD EPYC, Intel Xeon).", "HSE06 levels in VASP, 4 runs (98 to 104 atoms): 141 to 298 s each on 16 vCPUs (AMD EPYC, Intel Xeon).", "r²SCAN optical spectrum in VASP, 4 runs (98 to 104 atoms): 467 to 508 s each on 16 vCPUs (AMD EPYC, Intel Xeon).", "r²SCAN response to a field in VASP (again, by damped steps, as the Born charges had missed their sum rule) (104 atoms): 1,782 s on 16 vCPUs (Intel Xeon)."]}